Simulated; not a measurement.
{"formula": "V4O3F9", "space_group": "P1", "property": "Bader charges", "method": {"name": "r²SCAN+U (U = 1 eV on V), with Bader's analysis of the density", "program": "our DFT code", "known_error": "In our tests on over 100 crystals, our DFT code's and VASP's mean charges of an element differed by 0.01 e in the median, and by about 0.3 e at most, in perchlorates, where our DFT code's match a calculation with all the electrons."}, "notes": ["Sites are numbered by element in the order of the structure's list, and are given only where an element's atoms differ by 0.05 e or more.", "A Bader charge is not an oxidation state: in a salt it's usually smaller, and in an alloy it also counts how the atoms share the space.", "Our own script averages the atoms' charges, and gives any maximum of the density on a bond between two like atoms of a non-metal or metalloid to those atoms.", "The remaining notes are on the crystal's structure and ground state.", "In our tests on five chlorides and bromides, the gap in r²SCAN with a U was up to 1.5 eV too narrow. We have tested no fluoride, whose gap may be several eV too narrow.", "r²SCAN+U can choose the wrong magnetic order, or give one to a crystal that really has none."], "values": {"mean_charges_e": {"V": 2.28, "O": -0.9, "F": -0.71}, "charges_of_unlike_sites_e": {"V1": 2.29, "V2": 2.28, "V3": 2.2, "V4": 2.2, "V5": 2.32, "V6": 2.29, "V7": 2.32, "V8": 2.31}, "mean_basin_volumes_Å3": {"V": 7.1, "O": 14.8, "F": 13.9}}, "structure": {"cell": {"a": 5.103, "b": 5.292, "c": 17.147, "alpha": 89.13, "beta": 81.73, "gamma": 61.19}, "sites": [["V", "1a", 0, 0, 0], ["V", "1a", 0.0013, 0.4831, 0.5015], ["V", "1a", 0.2232, 0.834, 0.6259], ["V", "1a", 0.2271, 0.3562, 0.1253], ["V", "1a", 0.4476, 0.2574, 0.7469], ["V", "1a", 0.4573, 0.7129, 0.2498], ["V", "1a", 0.69, 0.6351, 0.8768], ["V", "1a", 0.6938, 0.1159, 0.3787], ["O", "1a", 0.1254, 0.1857, 0.0428], ["O", "1a", 0.1312, 0.6708, 0.5423], ["O", "1a", 0.2676, 0.5295, 0.6916], ["O", "1a", 0.329, 0.817, 0.9144], ["O", "1a", 0.3285, 0.5278, 0.2086], ["O", "1a", 0.3334, 0.2973, 0.4172], ["F", "1a", 0.1448, 0.3963, 0.8384], ["F", "1a", 0.1459, 0.891, 0.3391], ["F", "1a", 0.1965, 0.1523, 0.5656], ["F", "1a", 0.2048, 0.6576, 0.0595], ["F", "1a", 0.2467, 0.0586, 0.1929], ["F", "1a", 0.2992, 0.0112, 0.7164], ["F", "1a", 0.6441, 0.6268, 0.5853], ["F", "1a", 0.6448, 0.1261, 0.0835], ["F", "1a", 0.6513, 0.9365, 0.289], ["F", "1a", 0.661, 0.4381, 0.7877], ["F", "1a", 0.7002, 0.9257, 0.8099], ["F", "1a", 0.7083, 0.4141, 0.3141], ["F", "1a", 0.7578, 0.292, 0.9345], ["F", "1a", 0.7642, 0.7692, 0.4336], ["F", "1a", 0.7981, 0.0541, 0.6647], ["F", "1a", 0.8076, 0.5863, 0.1659], ["F", "1a", 0.8261, 0.7684, 0.9578], ["F", "1a", 0.8287, 0.2487, 0.4613]], "relaxed_in": "r²SCAN+U (U = 1 eV on V)", "starting_structure": "a calculated one from the Materials Project"}, "ground_state": {"method": "r²SCAN+U", "program": "our DFT code", "energy_above_hull_meV_per_atom": 1, "magnetic_order": "antiferromagnetic"}, "run_times": {"this_property": ["Our DFT code, r²SCAN+U single point with Bader charges (64 atoms, 64 k-points, spin-polarised): 7.6 min on 16 vCPUs (Intel Xeon)."]}}